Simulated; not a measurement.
{"series": "Metals through monolayer 1H-MoS₂ with one S vacancy in the upper face, at 4% biaxial tension", "what_changes": "the metal", "about": "These values are gathered from the members' own records, and the series may have further members that aren't given here. A pair of members is compared in the methods that have both. The methods disagree on it if two put it in opposite orders, each by more than any stated margin, and it's otherwise too close to tell if one is within that margin. Signs are counted likewise. A percentage is null where the mean size is within the margin. Agreement between methods doesn't show that they're right.", "quantities": [{"quantity": "the barrier for one neutral atom to pass through, from where it lands on the upper face (0 where it falls into the opening; a low one can hide a deep trap, as it leaves out the energy to get away), in eV", "methods_and_checks": ["Plane-wave PAW DFT in our DFT code, on a neutral, free-standing sheet. r²SCAN+rVV10 (in TaS₂ and NbS₂, rev-vdW-DF2) relaxed the minima and paths, which the learned potential PET-MAD-S 1.6 proposed, and the other functionals are single points at its structures. The barriers are unchecked, as we found no measured one for a metal's passage through a known opening. Against related measurements, mostly on supported sheets or bulk crystals, r²SCAN+rVV10 missed two of our marks. Taking a top under the free atom's energy plus 0.3 eV as passable, it gave 4 of 5 reported outcomes (3 of them inferred with DFT's help), but not the only one that was blocked, Au at bilayer silica. For K on graphene it gave a binding 46% (0.46 eV) stronger, and a height just over 7% lower, than those on graphite, against marks of 25% and 7%. It met our marks on 6 bond lengths in graphene's holes (1.2% off on average; 4 are EXAFS fits of N-doped carbon powders) and on adatoms' sites and magnetism (5 of 6 right, but not Co's site). The search can miss a lower path or minimum. A second one, with other random starts and twice the effort, moved 5 of 58 random cases' barriers by over 0.1 eV: one down by 0.4 eV (53%), and four up by 8 to 14%. Another learned potential led DFT to a barrier over 0.1 eV lower in 2 of 27 (by 4 to 5%), and to such a deeper minimum in 1 of 28 (by 7% of its binding). Cells about twice as large moved 10 barriers by 0.05 eV on average (1.5% of their mean, but 45% of the smallest), and their binding energies by up to 7%, though the cases that depend most on the k-mesh weren't among them. In 4 cases VASP, on the same structures, differed by up to 0.02 eV in the barrier (at most 8%) and up to 0.13 eV in the binding energy (29% of that one)."], "members": [{"member": "Li", "note": "In r²SCAN+rVV10 the cell's moment is 1 μB at the upper landing and 3 at the top, so the barrier assumes that the spin changes freely on the way.", "r²SCAN+rVV10": 3.38, "HSE06+rVV10": 2.95, "rev-vdW-DF2": 3.69, "RPBE": 3.69}, {"member": "Na", "r²SCAN+rVV10": 4.84, "HSE06+rVV10": 4.17, "rev-vdW-DF2": 4.92, "RPBE": 5.11}, {"member": "Al", "r²SCAN+rVV10": 2.45, "HSE06+rVV10": 2.22, "rev-vdW-DF2": 2.68, "RPBE": 2.59}, {"member": "Ti", "r²SCAN+rVV10": 2.74, "HSE06+rVV10": 2.47, "rev-vdW-DF2": 2.83, "RPBE": 2.94}, {"member": "Cr", "note": "In r²SCAN+rVV10 the cell's moment is 4 μB at the upper landing and 0 at the top, so the barrier assumes that the spin changes freely on the way. The top is a crossing of two electronic states, and not a smooth saddle. Other functionals would put that crossing elsewhere, so their single points there are probably too low.", "r²SCAN+rVV10": 2.98, "HSE06+rVV10": 3.2, "rev-vdW-DF2": 2.25, "RPBE": 2.62}, {"member": "Ni", "note": "In r²SCAN+rVV10 the cell's moment is 0 μB at the upper landing and 2 at the top, so the barrier assumes that the spin changes freely on the way.", "r²SCAN+rVV10": 2.13, "HSE06+rVV10": 2.02, "rev-vdW-DF2": 2.54, "RPBE": 2.7}, {"member": "Cu", "note": "On the way from below the atom meets a trap, out of which it has to climb about 2.5 eV in r²SCAN+rVV10, more than the barrier from that side. The top is a crossing of two electronic states, and not a smooth saddle. Other functionals would put that crossing elsewhere, so their single points there are probably too low.", "r²SCAN+rVV10": 2.51, "HSE06+rVV10": 2.07, "rev-vdW-DF2": 2.86, "RPBE": 3.06}, {"member": "Mo", "note": "A trap lies on the path, out of which the atom has to climb about 2.1 eV in r²SCAN+rVV10, more than the barrier from above. In r²SCAN+rVV10 the opening holds the atom 2.6 eV more tightly than the perfect sheet does, so getting away costs more than passing. The top is a crossing of two electronic states, and not a smooth saddle. Other functionals would put that crossing elsewhere, so their single points there are probably too low. Another proposed path gave no reliable top, and could be lower.", "r²SCAN+rVV10": 1.89, "HSE06+rVV10": 1.41, "rev-vdW-DF2": 1.87, "RPBE": 2.12}, {"member": "Ru", "note": "On the way from below the atom meets a trap, out of which it has to climb about 2.3 eV in r²SCAN+rVV10, more than the barrier from that side.", "r²SCAN+rVV10": 2.41, "HSE06+rVV10": 2.24, "rev-vdW-DF2": 2.26, "RPBE": 2.45}, {"member": "Rh", "r²SCAN+rVV10": 2.59, "HSE06+rVV10": 2.27, "rev-vdW-DF2": 2.74, "RPBE": 2.87}, {"member": "Pd", "note": "On the way from below the atom meets a trap, out of which it has to climb about 3.6 eV in r²SCAN+rVV10, more than the barrier from that side.", "r²SCAN+rVV10": 3.7, "HSE06+rVV10": 3.08, "rev-vdW-DF2": 4.03, "RPBE": 4.08}, {"member": "Ag", "note": "On the way from below the atom meets a trap, out of which it has to climb about 3.8 eV in r²SCAN+rVV10, more than the barrier from that side.", "r²SCAN+rVV10": 3.86, "HSE06+rVV10": 3.26, "rev-vdW-DF2": 4.1, "RPBE": 4.19}, {"member": "In", "note": "In r²SCAN+rVV10 the cell's moment is 3 μB at the upper landing and 1 at the top, so the barrier assumes that the spin changes freely on the way.", "r²SCAN+rVV10": 4.56, "HSE06+rVV10": 4.12, "rev-vdW-DF2": 4.45, "RPBE": 4.55}, {"member": "Ta", "note": "On the way from below the atom meets a trap, out of which it has to climb about 2.0 eV in r²SCAN+rVV10, more than the barrier from that side. A negative barrier means that those single points put the top's structure under the landing's, so that they show no barrier at that structure. In r²SCAN+rVV10 the opening holds the atom 3.2 eV more tightly than the perfect sheet does, so getting away costs more than passing.", "r²SCAN+rVV10": 2.0, "HSE06+rVV10": 1.79, "rev-vdW-DF2": 2.0, "RPBE": 2.04}, {"member": "W", "r²SCAN+rVV10": 2.14, "HSE06+rVV10": 2.13, "rev-vdW-DF2": 2.12, "RPBE": 2.07}, {"member": "Ir", "note": "In r²SCAN+rVV10 the opening holds the atom 2.5 eV more tightly than the perfect sheet does, so getting away costs more than passing.", "r²SCAN+rVV10": 2.29, "HSE06+rVV10": 1.66, "rev-vdW-DF2": 2.44, "RPBE": 2.62}, {"member": "Pt", "r²SCAN+rVV10": 3.79, "HSE06+rVV10": 3.59, "rev-vdW-DF2": 3.77, "RPBE": 3.69}, {"member": "Au", "note": "On the way from below the atom meets a trap, out of which it has to climb about 4.2 eV in r²SCAN+rVV10, more than the barrier from that side.", "r²SCAN+rVV10": 4.19, "HSE06+rVV10": 3.49, "rev-vdW-DF2": 4.35, "RPBE": 4.39}], "agreement": {"margin": 0.1, "all methods": {"on_each_member's_sign": {"agree": 18, "disagree": 0}, "on_each_pair's_order": {"agree": 114, "disagree": 21, "too_close_to_tell": 18}}, "HSE06+rVV10 against r²SCAN+rVV10": {"on_each_member's_sign": {"agree": 18, "disagree": 0}, "on_each_pair's_order": {"agree": 133, "disagree": 5, "too_close_to_tell": 15}, "mean_difference": -0.351, "mean_absolute_difference_as_percent_of_the_mean_size": 12.4, "mean_absolute_difference_in_changes_between_members_as_percent_of_their_mean_size": 27.2}, "rev-vdW-DF2 against r²SCAN+rVV10": {"on_each_member's_sign": {"agree": 18, "disagree": 0}, "on_each_pair's_order": {"agree": 130, "disagree": 8, "too_close_to_tell": 15}, "mean_difference": 0.0806, "mean_absolute_difference_as_percent_of_the_mean_size": 6.5, "mean_absolute_difference_in_changes_between_members_as_percent_of_their_mean_size": 25.4}, "RPBE against r²SCAN+rVV10": {"on_each_member's_sign": {"agree": 18, "disagree": 0}, "on_each_pair's_order": {"agree": 129, "disagree": 7, "too_close_to_tell": 17}, "mean_difference": 0.185, "mean_absolute_difference_as_percent_of_the_mean_size": 8.1, "mean_absolute_difference_in_changes_between_members_as_percent_of_their_mean_size": 24.9}}}, {"quantity": "the atom's binding energy in the deepest minimum that was found at the opening with the sheet's atoms in their places, from the free atom (positive where it binds), in eV", "methods_and_checks": ["Plane-wave PAW DFT in our DFT code, on a neutral, free-standing sheet. r²SCAN+rVV10 (in TaS₂ and NbS₂, rev-vdW-DF2) relaxed the minima and paths, which the learned potential PET-MAD-S 1.6 proposed, and the other functionals are single points at its structures. The barriers are unchecked, as we found no measured one for a metal's passage through a known opening. Against related measurements, mostly on supported sheets or bulk crystals, r²SCAN+rVV10 missed two of our marks. Taking a top under the free atom's energy plus 0.3 eV as passable, it gave 4 of 5 reported outcomes (3 of them inferred with DFT's help), but not the only one that was blocked, Au at bilayer silica. For K on graphene it gave a binding 46% (0.46 eV) stronger, and a height just over 7% lower, than those on graphite, against marks of 25% and 7%. It met our marks on 6 bond lengths in graphene's holes (1.2% off on average; 4 are EXAFS fits of N-doped carbon powders) and on adatoms' sites and magnetism (5 of 6 right, but not Co's site). The search can miss a lower path or minimum. A second one, with other random starts and twice the effort, moved 5 of 58 random cases' barriers by over 0.1 eV: one down by 0.4 eV (53%), and four up by 8 to 14%. Another learned potential led DFT to a barrier over 0.1 eV lower in 2 of 27 (by 4 to 5%), and to such a deeper minimum in 1 of 28 (by 7% of its binding). Cells about twice as large moved 10 barriers by 0.05 eV on average (1.5% of their mean, but 45% of the smallest), and their binding energies by up to 7%, though the cases that depend most on the k-mesh weren't among them. In 4 cases VASP, on the same structures, differed by up to 0.02 eV in the barrier (at most 8%) and up to 0.13 eV in the binding energy (29% of that one)."], "members": [{"member": "Li", "r²SCAN+rVV10": 3.09, "HSE06+rVV10": 3.38, "rev-vdW-DF2": 2.7, "RPBE": 2.45}, {"member": "Na", "r²SCAN+rVV10": 2.78, "HSE06+rVV10": 2.95, "rev-vdW-DF2": 2.37, "RPBE": 2.16}, {"member": "Al", "r²SCAN+rVV10": 3.61, "HSE06+rVV10": 4.04, "rev-vdW-DF2": 3.29, "RPBE": 2.7}, {"member": "Ti", "r²SCAN+rVV10": 5.43, "HSE06+rVV10": 5.43, "rev-vdW-DF2": 5.78, "RPBE": 5.04}, {"member": "Cr", "note": "The top is a crossing of two electronic states, and not a smooth saddle. Other functionals would put that crossing elsewhere, so their single points there are probably too low.", "r²SCAN+rVV10": 3.21, "HSE06+rVV10": 3.35, "rev-vdW-DF2": 3.16, "RPBE": 2.57}, {"member": "Ni", "r²SCAN+rVV10": 4.43, "HSE06+rVV10": 3.85, "rev-vdW-DF2": 4.63, "RPBE": 3.82}, {"member": "Cu", "note": "The top is a crossing of two electronic states, and not a smooth saddle. Other functionals would put that crossing elsewhere, so their single points there are probably too low.", "r²SCAN+rVV10": 3.65, "HSE06+rVV10": 3.46, "rev-vdW-DF2": 3.21, "RPBE": 2.58}, {"member": "Mo", "note": "The top is a crossing of two electronic states, and not a smooth saddle. Other functionals would put that crossing elsewhere, so their single points there are probably too low. Another proposed path gave no reliable top, and could be lower.", "r²SCAN+rVV10": 4.25, "HSE06+rVV10": 4.55, "rev-vdW-DF2": 4.97, "RPBE": 3.69}, {"member": "Ru", "r²SCAN+rVV10": 5.14, "HSE06+rVV10": 4.96, "rev-vdW-DF2": 5.29, "RPBE": 4.25}, {"member": "Rh", "r²SCAN+rVV10": 5.08, "HSE06+rVV10": 4.82, "rev-vdW-DF2": 5.36, "RPBE": 4.27}, {"member": "Pd", "r²SCAN+rVV10": 4.85, "HSE06+rVV10": 4.43, "rev-vdW-DF2": 4.47, "RPBE": 3.53}, {"member": "Ag", "r²SCAN+rVV10": 3.06, "HSE06+rVV10": 3.13, "rev-vdW-DF2": 2.65, "RPBE": 1.87}, {"member": "In", "r²SCAN+rVV10": 2.95, "HSE06+rVV10": 3.36, "rev-vdW-DF2": 2.44, "RPBE": 1.78}, {"member": "Ta", "r²SCAN+rVV10": 6.91, "HSE06+rVV10": 7.37, "rev-vdW-DF2": 6.72, "RPBE": 5.7}, {"member": "W", "r²SCAN+rVV10": 5.75, "HSE06+rVV10": 6.17, "rev-vdW-DF2": 6.19, "RPBE": 4.88}, {"member": "Ir", "r²SCAN+rVV10": 5.99, "HSE06+rVV10": 5.9, "rev-vdW-DF2": 6.17, "RPBE": 4.94}, {"member": "Pt", "r²SCAN+rVV10": 6.26, "HSE06+rVV10": 6.09, "rev-vdW-DF2": 6.11, "RPBE": 4.99}, {"member": "Au", "r²SCAN+rVV10": 3.84, "HSE06+rVV10": 3.85, "rev-vdW-DF2": 3.42, "RPBE": 2.43}], "agreement": {"margin": 0.1, "all methods": {"on_each_member's_sign": {"agree": 18, "disagree": 0}, "on_each_pair's_order": {"agree": 126, "disagree": 12, "too_close_to_tell": 15}}, "HSE06+rVV10 against r²SCAN+rVV10": {"on_each_member's_sign": {"agree": 18, "disagree": 0}, "on_each_pair's_order": {"agree": 137, "disagree": 6, "too_close_to_tell": 10}, "mean_difference": 0.045, "mean_absolute_difference_as_percent_of_the_mean_size": 5.7, "mean_absolute_difference_in_changes_between_members_as_percent_of_their_mean_size": 24.2}, "rev-vdW-DF2 against r²SCAN+rVV10": {"on_each_member's_sign": {"agree": 18, "disagree": 0}, "on_each_pair's_order": {"agree": 142, "disagree": 3, "too_close_to_tell": 8}, "mean_difference": -0.075, "mean_absolute_difference_as_percent_of_the_mean_size": 7.5, "mean_absolute_difference_in_changes_between_members_as_percent_of_their_mean_size": 28.3}, "RPBE against r²SCAN+rVV10": {"on_each_member's_sign": {"agree": 18, "disagree": 0}, "on_each_pair's_order": {"agree": 135, "disagree": 8, "too_close_to_tell": 10}, "mean_difference": -0.924, "mean_absolute_difference_as_percent_of_the_mean_size": 20.7, "mean_absolute_difference_in_changes_between_members_as_percent_of_their_mean_size": 23.8}}}]}